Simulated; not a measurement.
{"formula": "HfTi2Sn", "space_group": "Cmcm", "property": "relaxed structure and formation energy", "method": {"name": "r²SCAN", "program": "dft", "known_error": "On alloys and other crystals with few anions or none in our tests, it missed measured formation enthalpies by 0.05 eV per atom and volumes by 1.5% on average. Its competing phases and elements may have used any of our builds. Put on one zero, their energies agreed within 0.13 meV per atom in nine of ten, but about one magnetic run in fifty ended in another state."}, "notes": ["A learned potential took the relaxation's first steps, and DFT finished it. No distortion of lower symmetry was looked for, except any that an order of spins or orbitals brings, so the crystal may be unstable against one.", "The values with spin–orbit coupling rest on a further run, with no atom moved and the spins started along c. All the others leave it out.", "The hull is built from a list of measured and predicted phases of these elements, in the same method. Most of those were relaxed by a learned potential and then loosely by DFT, which in a few left the potential's cell as it was.", "In our tests the cohesive energies of 22 transition metals missed by 0.4 eV per atom on average, and a compound carries its elements' errors in proportion.", "The states at the Fermi level are averaged over about 0.1 eV.", "A label such as Ti1 counts that element's sites, in the structure's order.", "The formation energy is relative to hcp Hf, ω-Ti (lower in r²SCAN than its usual form) and grey Sn.", "Our list of phases has no other structure of this formula, so none was compared.", "r²SCAN puts grey tin, the reference for Sn, about 0.1 eV per atom too far below white tin, the metal (against the real difference in Mehl et al., arXiv:2010.07168). So a metal's formation energy can be about 0.1 eV too high for each Sn atom, as our fit to measured intermetallics also finds, with a wide scatter. That changes its energy above the hull only where elemental Sn is a competing phase."], "caution": "Some of these results are doubtful; see the notes after them.", "structure": {"cell": {"a": 3.967, "b": 19.963, "c": 3.99}, "sites": [["Hf", "4c", 0, 0.1971, 0.25], ["Ti", "4c", 0, 0.5513, 0.25], ["Ti", "4c", 0, 0.9484, 0.25], ["Sn", "4c", 0, 0.3428, 0.25]], "relaxed_in": "r²SCAN", "before_relaxation": {"source": "a calculated one from the Alexandria database", "space_group": "Cmcm", "cell": {"a": 3.983, "b": 20.034, "c": 3.982}, "sites": [["Hf", "4c", 0, 0.1979, 0.25], ["Ti", "4c", 0, 0.5504, 0.25], ["Ti", "4c", 0, 0.949, 0.25], ["Sn", "4c", 0, 0.3433, 0.25]]}}, "values": {"formation_energy_eV_per_atom": -0.323, "energy_above_hull_meV_per_atom": 11, "cohesive_energy_eV_per_atom": 5.07, "band_gap_eV": 0.0, "states_at_fermi_level_per_eV_per_atom": 0.51, "unenhanced_sommerfeld_coefficient_mJ_per_K2_per_mol_of_atoms": 1.21, "density_g_per_cm3": 8.26, "volume_Å3_per_atom": 19.75, "magnetic_order": "antiferromagnetic", "kind_of_order_is_decided_in_this_method": false, "net_moment_μB_per_formula_unit": 0.0, "formation_energy_with_spin_orbit_eV_per_atom": -0.325, "band_gap_with_spin_orbit_eV": 0.0, "states_at_fermi_level_with_spin_orbit_per_eV_per_atom": 0.52, "dimensions_of_bonding": 3, "is_polar": false, "nearest_neighbours_Å": {"Ti–Ti": 2.81, "Ti–Sn": 2.9, "Hf–Sn": 2.91}, "neighbours": {"Hf": "5 Sn (1 at 2.91 and 4 at 2.92 Å), 4 Hf at 3.52 Å and 4 Ti at 3.52 Å", "Ti1": "8 Ti (4 at 2.81 and 4 at 2.86 Å), 2 Sn at 2.91 Å and 2 Hf at 3.52 Å", "Ti2": "8 Ti (4 at 2.81, 2 at 2.86 and 2 at 2.87 Å), 2 Sn at 2.90 Å and 2 Hf at 3.52 Å", "Sn": "4 Ti (2 at 2.90 and 2 at 2.91 Å) and 5 Hf (1 at 2.91 and 4 at 2.92 Å)"}, "shortest_distances_of_other_pairs_Å": {"Sn–Sn": 3.97}, "lowest_mixture_of_other_formulas": [{"formula": "Ti3Sn", "space_group": "Pm-3n", "share_of_atoms": 0.571, "formation_energy_eV_per_atom": -0.344, "structure_is_by_analogy": true}, {"formula": "Hf3Ti2Sn3", "space_group": "P6_3/mcm", "share_of_atoms": 0.286, "formation_energy_eV_per_atom": -0.482, "structure_is_by_analogy": true}, {"formula": "Hf", "share_of_atoms": 0.143}], "energy_above_that_mixture_meV_per_atom": 11}, "notes_on_the_results": {"notes": ["The magnetic order is undecided, since the lowest states are too close to rank with confidence. Only some starts reach its moments, and DFT often gives such a metal moments that the real one lacks, so this one's may not be real."]}, "run_times": {"relaxation_and_ground_state": ["The learned potential PET-MAD, first guess at the structure, which DFT may not use (8 atoms): 12 s on 4 vCPUs (AMD EPYC).", "r²SCAN single point, 16 runs (8 atoms): from 10 s (270 k-points, light settings) to 53 s (243 k-points, spin-polarised, light settings) on 4 vCPUs, summing to 6.2 min.", "r²SCAN single point, 15 runs (16 atoms, spin-polarised): from 15 s (98 k-points, light settings) to 63 s (280 k-points) on 16 vCPUs, summing to 6.3 min.", "r²SCAN relaxation, 3 runs: from 12 s (8 atoms, 270 k-points, 6 steps) to 39 s (16 atoms, 120 k-points, spin-polarised, 5 steps) on 16 vCPUs (AMD EPYC), summing to 63 s.", "r²SCAN single point with band energies (16 atoms, 280 k-points, bands at 222 k-points, spin-polarised): 73 s on 16 vCPUs (AMD EPYC).", "r²SCAN single point with density of states (16 atoms, 70 k-points, 560-point k-mesh for the density of states, spin-polarised): 36 s on 16 vCPUs (AMD EPYC).", "r²SCAN+SOC single point with density of states (16 atoms, 70 k-points, 560-point k-mesh for the density of states): 2.9 min on 16 vCPUs (Intel Xeon).", "Together these used 3.6 vCPU-hours."]}}